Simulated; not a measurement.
{"property": "how strain changes a point defect's energies", "host": "fluorite-type NiSi2", "formula": "NiSi2", "defect": "N on a site of Si", "symbol": "N_Si", "method": "Plane-wave PAW DFT, in a supercell of 96 sites with 6×6×6 k-points, Methfessel–Paxton smearing of 0.2 eV and the defect's own symmetry, at 0 K and without vibrations, dispersion or spin–orbit coupling. It started on that site and was rattled and relaxed, and no other site was searched. PBEsol relaxed the atoms to 0.005 eV/Å without strain, and to 0.01 at each strain of the series. r²SCAN and RPBE each moved the atoms again, without strain. Each method has its own lattice and elastic constants, and its cutoff's middle is 510 eV in PBEsol, 570 eV in r²SCAN and 510 eV in RPBE. Each relaxed cell was searched for lower electronic states of that symmetry. A strained one starts from the unstrained structure and magnetic order, so another form may come lower under strain. Dipoles come from the stress less the perfect supercell's, averaged over the defect's own symmetry.", "known_error": "On about 4×4×4 k-points the main method (PBEsol, or RPBE in Fe, Co and Ni) missed 63 measured volumes of solutes and vacancies in elemental metals by just over 25% of their mean size on average, with every clear sign right, which narrowly fails a mark that was set beforehand. It was worst in iron and for both vacancies that were checked, whose contractions came out about twice the measured ones. No compound was checked. The series' departures from straight lines depend on the k-mesh, and are unsure.", "definitions": "Strain and stress are positive in tension. The conventional cell's a lies along x and its b in the plane of x and y, and tensors are listed as xx, yy, zz, yz, xz and xy. The elastic dipole is minus the formation energy's slope in the strain, with the atoms' chemical potentials fixed. The relaxation volume is that energy's slope in the pressure, where 1 Å³ is 6.24 meV/GPa. It's the crystal's change of volume at a fixed number of sites. An atom's listed neighbours are only its nearest, and may leave out bonds that are over about a tenth longer. Under biaxial strain the crystal is a film on the named plane with a free face, and under uniaxial stress a bar along the named direction with free sides, both by linear elasticity.", "notes": [], "host_crystal": {"space_group": "Fm-3m", "a_b_c_Å": {"PBEsol": [5.39, 5.39, 5.39], "r²SCAN": [5.386, 5.386, 5.386], "RPBE": [5.479, 5.479, 5.479]}, "volume_per_atom_Å3": {"PBEsol": 13.05, "r²SCAN": 13.02, "RPBE": 13.7}, "bulk_modulus_GPa": {"PBEsol": 160, "r²SCAN": 162, "RPBE": 138}, "elastic_constants_in_PBEsol_GPa": {"C11": 198, "C12": 141, "C44": 81}}, "structure_in_PBEsol": {"point_group_within_0.04_Å": "-43m", "in_words": "One N has 4 Ni at 2.28 Å, and lies on a site of Si, which in the perfect crystal has 4 neighbours at a mean 2.33 Å.", "nearest_atoms_Å": ["N 0.00 0.00 0.00", "Ni -1.32 -1.32 -1.32", "Ni 1.32 1.32 -1.32", "Ni 1.32 -1.32 1.32", "Ni -1.32 1.32 1.32"]}, "Bader_charges_and_volumes_in_PBEsol": "N -0.82 e and 11.5 Å³; the perfect host's Ni -0.99 e and 13.4 Å³; the perfect host's Si +0.49 e and 12.9 Å³", "elastic_dipole_eV": {"PBEsol": [-8.0, -8.0, -8.0, 0.0, 0.0, 0.0], "r²SCAN": [-7.4, -7.4, -7.4, 0.0, 0.0, 0.0], "RPBE": [-6.9, -6.9, -6.9, 0.0, 0.0, 0.0]}, "relaxation_volume_Å3": {"PBEsol": -8.0, "r²SCAN": -7.4, "RPBE": -8.1}, "slopes_of_the_formation_energy": {"meV_per_%_of_biaxial_strain": {"(0 0 1)": {"PBEsol": 46, "r²SCAN": 46, "RPBE": 40}}, "meV_per_%_of_strain_under_uniaxial_stress": {"[1 0 0]": {"PBEsol": 13, "r²SCAN": 13, "RPBE": 12}}}, "agreement_of_the_methods": "Each of the defect's volumes and slopes has 3 methods. Of the 3 that aren't close to zero, they agree on every sign, and their range is a median 12% of the largest size.", "series_in_PBEsol": {"hydrostatic_pressure": {"volume_change_%": [-1.5, 0.0, 1.5], "pressure_GPa": [2.49, 0.0, -2.32], "defect": {"change_in_formation_energy_meV": [-123, 0, 118], "mean_distance_from_N_to_its_4_nearest_Ni_Å": [2.269, 2.28, 2.292]}}, "biaxial_strain_on_(0 0 1)": {"strain_%": [-2.0, -1.0, 0.0, 1.0, 2.0], "stress_GPa": [-3.01, -1.44, 0.0, 1.37, 2.76], "volume_change_per_unit_strain": 0.57, "defect": {"change_in_formation_energy_meV": [-103, -48, 0, 42, 69], "mean_distance_from_N_to_its_4_nearest_Ni_Å": [2.272, 2.275, 2.28, 2.284, 2.29]}}, "uniaxial_stress_along_[1 0 0]": {"strain_%": [-1.0, 0.0, 1.0], "stress_GPa": [-0.8, 0.0, 0.81], "volume_change_per_unit_strain": 0.17, "defect": {"change_in_formation_energy_meV": [-14, 0, 13], "mean_distance_from_N_to_its_4_nearest_Ni_Å": [2.278, 2.28, 2.281]}}}, "run_times": ["PBEsol relaxation, in the DFT code (96 atoms): 25 s on 16 vCPUs (AMD EPYC).", "PBEsol relaxation and search for lower states of the perfect supercell, in the DFT code (96 atoms): 179 s on 16 vCPUs (Intel Xeon).", "PBEsol relaxation and search for lower states, in the DFT code (96 atoms): 123 s on 16 vCPUs (AMD EPYC).", "PBEsol relaxations and searches for lower states under strain of the perfect supercell, in the DFT code, 3 runs (96 atoms): 144 to 445 s each on 16 vCPUs (Intel Xeon).", "PBEsol relaxations and searches for lower states under strain, in the DFT code, 3 runs (96 atoms): 354 to 1,213 s each on 16 vCPUs (Intel Xeon).", "r²SCAN relaxation and search for lower states of the perfect supercell, in the DFT code (96 atoms): 91 s on 16 vCPUs (AMD EPYC).", "r²SCAN relaxation and search for lower states, in the DFT code (96 atoms): 473 s on 16 vCPUs (Intel Xeon).", "RPBE relaxation and search for lower states of the perfect supercell, in the DFT code (96 atoms): 83 s on 16 vCPUs (AMD EPYC).", "RPBE relaxation and search for lower states, in the DFT code (96 atoms): 156 s on 16 vCPUs (AMD EPYC)."]}